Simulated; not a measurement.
{"formula": "Co5Ga3", "space_group": "Cmmm", "property": "Bader charges", "method": {"name": "r²SCAN, with Bader's analysis of the density", "program": "our DFT code", "known_error": "In our tests on over 100 crystals, our DFT code's and VASP's mean charges of an element differed by 0.01 e in the median, and by about 0.3 e at most, in perchlorates, where our DFT code's match a calculation with all the electrons."}, "notes": ["Sites are numbered by element in the order of the structure's list, and are given only where an element's atoms differ by 0.05 e or more.", "A Bader charge is not an oxidation state: in a salt it's usually smaller, and in an alloy it also counts how the atoms share the space.", "Our own script averages the atoms' charges, and gives any maximum of the density on a bond between two like atoms of a non-metal or metalloid to those atoms.", "Electrons between the atoms, as in an electride, count as an atom's unless the density has a maximum there.", "The remaining notes are on the crystal's structure and ground state.", "r²SCAN puts the magnetic metals Cr, Fe and Co too low in energy beside many of their compounds, so one that has been made can seem unstable, most of all where that element is among its competing phases.", "r²SCAN can give a metal moments that are too large, or that the real one lacks, and can choose the wrong order."], "structure": {"cell": {"a": 5.695, "b": 8.074, "c": 4.028}, "sites": [["Co", "2a", 0, 0, 0], ["Co", "4e", 0.25, 0.25, 0], ["Co", "4h", 0.2449, 0, 0.5], ["Ga", "2b", 0.5, 0, 0], ["Ga", "4j", 0, 0.2472, 0.5]], "relaxed_in": "r²SCAN", "starting_structure": "a calculated one from the Alexandria database"}, "values": {"mean_charges_e": {"Co": -0.17, "Ga": 0.28}, "charges_of_unlike_sites_e": {"Co1": 0.15, "Co2": -0.25, "Co3": -0.24}, "mean_basin_volumes_Å3": {"Co": 11.6, "Ga": 11.5}}, "ground_state": {"method": "r²SCAN", "program": "our DFT code", "energy_above_hull_meV_per_atom": 4, "magnetic_order": "ferromagnetic"}, "run_times": {"this_property": ["Our DFT code, r²SCAN single point with Bader charges (8 atoms, 864 k-points, spin-polarised): 33 s on 16 vCPUs (AMD EPYC)."]}}